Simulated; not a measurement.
{"formula": "YMgAlS4", "space_group": "Imma", "property": "orbital make-up of the electronic states", "method": {"name": "r²SCAN, with Löwdin's projections of the states", "program": "our DFT code", "known_error": "In our tests on 61 crystals, our DFT code and VASP agreed within 0.05 eV on a centre and 1 point on a share nine times in ten, but another choice of orbitals often changes a share by 10 to 60% of itself, and typically moves a centre by 0.1 eV, or by 0.3 for an early metal's d and 0.7 for a metal's p."}, "notes": ["Our DFT code projects the states on free atoms' orbitals, made orthogonal by Löwdin's method, and our own script averages over energy, so counts and shares are approximate.", "A shell's centre is the mean energy of the middle 80% of its filled states, over all its element's atoms, and its marks are the means around their 10% and 90% points. Its count includes its share of the bonds, so a formally empty shell has one too.", "Energies are from the valence-band top, and states are counted down to −17 eV. A shell may have gaps between its marks, so its centre is a mean and needn't be a level. Weight in a distant band can pull a mark far out, and the centre too.", "The shares of the highest filled and the lowest empty state are means over any states that are degenerate with them. Those within 0.3 eV can differ, since a flatter band nearby can outweigh that state.", "The rest of the states lies in shells that aren't named, such as most elements' outer s, or in no orbital, as between the atoms. Most metals' empty p shells aren't projected on, so their neighbours' counts and shares take in part of that weight.", "The d shell of Y is wide enough to take in part of the neighbours' states, so its weight in the filled states can be too high.", "The remaining notes are on the crystal's structure and ground state.", "The gap in r²SCAN is typically 20 to 30% too narrow, by our tests."], "values": {"filled_shells": {"Y 4d": {"electrons_per_atom": 1.8, "centre_eV": null, "lower_mark_eV": null, "upper_mark_eV": -0.9}, "Al 3p": {"electrons_per_atom": 1.5, "centre_eV": null, "lower_mark_eV": null, "upper_mark_eV": -2.1}, "S 3p": {"electrons_per_atom": 5.0, "centre_eV": -1.91, "lower_mark_eV": -4.0, "upper_mark_eV": -0.5}}, "shares_within_0.3_eV_of_the_valence_band_top_percent": {"S 3p": 96, "Y 4d": 2, "the rest": 2}, "shares_within_0.3_eV_of_the_conduction_band_bottom_percent": {"Y 4d": 61, "S 3p": 4, "Al 3p": 1, "the rest": 34}, "shares_of_the_highest_filled_state_percent": {"S 3p": 98, "the rest": 2}, "shares_of_the_lowest_empty_state_percent": {"Y 4d": 61, "S 3p": 1, "the rest": 38}}, "structure": {"cell": {"a": 7.511, "b": 7.547, "c": 10.607}, "sites": [["Y", "4a", 0, 0, 0], ["Mg", "4c", 0.25, 0.25, 0.25], ["Al", "4e", 0, 0.25, 0.6297], ["S", "8h", 0, 0.0063, 0.2549], ["S", "8i", 0.2427, 0.25, 0.4975]], "relaxed_in": "r²SCAN", "starting_structure": "a calculated one from the Alexandria database"}, "ground_state": {"method": "r²SCAN", "program": "our DFT code", "energy_above_hull_meV_per_atom": 63, "magnetic_order": "none"}, "notes_on_the_results": {"notes": ["Part of Y 4d lies far down, among the s bands, which pull its lower mark down to −11.8 eV, and can pull its centre too, which comes out at −3.41 eV, so neither is given as a value.", "Part of Al 3p lies far down, among the s bands, which pull its lower mark down to −11.9 eV, and can pull its centre too, which comes out at −6.25 eV, so neither is given as a value."]}, "run_times": {"this_property": ["Our DFT code, r²SCAN single point with density of states (14 atoms, 5×5×5 k-mesh, 11×11×11 k-mesh for the density of states): 25 s on 16 vCPUs (AMD EPYC)."]}}